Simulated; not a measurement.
{"material": "amorphous SiO₂/largely crystalline HfO₂ with an oxide layer of 50% Be and 50% Mg, at 10.9×10¹⁴ cations/cm²", "family": "thinner and thicker dipole layers between amorphous silica and largely crystalline hafnia", "design": {"dopant": "Be", "codopant": "Mg", "share": 50, "cations": 12}, "added_cations_1e14_per_cm2": {"Be": 5.44, "Mg": 5.44}, "method": "Learned potentials made this structure. NEP89 quenched the two films, and PET-MAD relaxed them, and then, with every mass set to 25 u, melted the middle of the stack at 5000 K, held it at 3200 K for 4.5 ps, cooled it to 1400 K in 9 ps and then to 100 K, and relaxed it. r²SCAN at 500 eV (PAW, Γ point, dipole correction) then relaxed it for up to 12 steps, towards 0.12 eV/Å. Atoms tagged 0 stayed where the potentials put them, and those tagged 2 moved as one body. The undoped stacks' and crystalline oxides' values were calculated beforehand in the DFT code, with the same PAW files. A threshold shift is the vacuum step of a blank, which is the same stack with a layer of HfO₂, less this stack's. The blank's layer has as many cations as this one. What HSE06 adds to the blank is taken from a blank with eight. No cell was tested for whether bonds still join the silica to the hafnia.", "check_against_measurements": "At this dose the method failed its check. With La, Al and Y, mean shifts from the blank were 0.37 V off, where predicting no shift gives 0.29, though the three came out in the measured order. From the stack with no layer, which wasn't the check's zero, they were 0.20 V off. The measured values were interpolated or scaled from other doses, and the other elements and quantities are unchecked at this one. No measured shift was compared for Be. Measured with Mg alone, in other stacks: −0.2 V (Ritzenthaler et al., ICICDT 2015) and −0.5 V (Sato et al., VLSI Symposium 2008), both at unknown doses.", "limits": "There is no silicon channel, gate metal or fixed charge, and the layer was put at the interface by hand. The potentials have no explicit long-range electrostatics. PET-MAD's energies favour large dipoles more than r²SCAN's do, so it probably exaggerates differences between layers. The slab's free faces can set its gap. The melt's height is fixed by an assumed volume for each oxide, which the added thickness mostly repeats.", "note": "This is one small glass. Its step scatters from glass to glass by 0.6 to 1.2 V, depending on the layer, so only the mean of many is a prediction. A state's shares are as the DFT code divides it among the atoms, and another division would give other shares.", "zero_of_the_shifts": "The blank only adds HfO₂ to HfO₂, which should shift nothing, yet its vacuum step lies 0.41 ± 0.05 V from that of the stack with no layer, for an unknown cause. So the zero of these shifts is unsure by about that much, and those from the blank were mostly more negative than the measured ones. This layer's mean shift is negative from the blank and positive from the stack with no layer, so the calculation doesn't show which way it moves a threshold.", "threshold_shift_of_all_cells_V": {"mean": -0.399, "standard_error": 0.084, "cells": 128, "mean_from_the_stack_with_no_layer": 0.011}, "r2SCAN": {"vacuum_step_hafnia_less_silica_eV": -2.316, "slab_gap_eV": 3.691, "highest_filled_state_shares": {"O": 0.96, "Si": 0.03, "Hf": 0.0, "Be": 0.01, "Mg": 0.0}, "lowest_empty_state_shares": {"O": 0.41, "Si": 0.0, "Hf": 0.53, "Be": 0.05, "Mg": 0.0}, "threshold_shift_V": 0.485, "largest_force_left_eV_per_angstrom": 0.119, "dopants": {"Be": {"effective_coordination_number": 3.04, "oxygen_bond_angstrom": 1.552, "share_of_its_oxygens_on_Si": 0.53, "share_of_its_oxygens_on_Hf": 0.41}, "Mg": {"effective_coordination_number": 4.11, "oxygen_bond_angstrom": 2.012, "share_of_its_oxygens_on_Si": 0.58, "share_of_its_oxygens_on_Hf": 0.42}}, "Si_O_Si_bridges": 40, "oxygens_on_one_Si": 17, "O_O_bonds": 0}, "structure_from_the_learned_potentials": {"cell_angstrom": [10.5, 10.5, 28.0], "elements": "O Si O Si O O O Si Si Si Si O O O O O O O Si O O O O O O O O Si Si O O O Si Si Si Si O O O O O Si O Si Si O O Si O O O Si Si Si O O Si O O O O O O O O O O Si Si O O Si O O O Hf Hf O O O O Hf Hf O O Hf O O O Hf Hf O Hf O O O O O O Hf Hf Hf O Hf Hf O O O O O O O O O Hf Hf Hf O O O O Hf Hf O O O Hf O O Hf O Hf Hf O Hf O O O O Hf O O O O O O Be Mg O Mg O O Be Be Be O O O Mg Be O O Be O O Mg Mg Mg", "tags": "000111001000100001110011001000101100001100001110000111111100111110111110122111221122221221111121112222111211111111122221222222111121212122122222111111111111111111111111", "positions_angstrom": [[5.39, 8.342, 5.692], [2.246, 3.444, 5.776], [2.34, 6.485, 7.76], [0.729, 8.906, 11.04], [9.057, 5.253, 10.504], [6.083, 9.475, 12.52], [1.194, 2.421, 5.058], [0.856, 8.887, 6.274], [7.795, 4.406, 9.929], [4.861, 2.137, 6.39], [2.404, 6.354, 6.131], [0.125, 1.775, 7.383], [9.939, 8.986, 10.016], [1.341, 10.381, 5.837], [5.27, 7.155, 8.007], [6.27, 3.005, 6.402], [5.158, 4.375, 8.251], [5.119, 2.529, 10.316], [1.274, 1.525, 11.216], [4.821, 7.127, 12.395], [3.773, 2.955, 5.483], [7.704, 4.504, 8.286], [9.1, 2.833, 14.004], [2.512, 6.504, 13.828], [3.962, 6.274, 5.762], [1.108, 8.76, 7.872], [1.95, 8.135, 10.205], [6.443, 4.4, 7.255], [5.823, 9.786, 6.306], [7.312, 9.922, 5.717], [0.066, 2.41, 11.773], [1.628, 7.661, 5.536], [7.61, 9.891, 12.017], [3.91, 6.044, 13.16], [0.986, 2.712, 8.363], [5.941, 8.342, 8.863], [6.418, 5.698, 6.263], [5.719, 9.681, 7.934], [1.032, 10.422, 11.482], [0.505, 8.079, 12.424], [4.353, 1.982, 7.941], [0.433, 1.247, 5.88], [5.031, 0.62, 5.832], [8.786, 10.09, 6.269], [8.598, 1.304, 13.919], [5.188, 8.539, 10.258], [3.928, 2.94, 14.5], [1.553, 7.498, 8.773], [9.752, 8.802, 6.006], [9.444, 0.815, 5.418], [1.853, 4.984, 5.441], [6.272, 3.174, 11.238], [0.053, 5.239, 9.882], [4.024, 3.655, 15.967], [2.521, 1.787, 12.253], [6.01, 2.818, 12.766], [4.787, 8.646, 11.821], [3.055, 3.926, 9.664], [0.121, 3.906, 9.01], [8.699, 10.322, 7.885], [7.691, 10.081, 10.428], [7.573, 8.106, 8.914], [4.883, 5.518, 14.362], [0.223, 6.584, 9.034], [1.472, 1.751, 9.609], [2.088, 3.343, 7.375], [1.201, 5.272, 11.046], [8.564, 9.382, 9.242], [4.35, 3.204, 9.051], [7.743, 2.862, 10.511], [3.486, 9.349, 12.308], [5.295, 6.881, 6.406], [2.782, 4.644, 16.205], [7.827, 0.7, 22.938], [7.499, 9.45, 21.124], [4.918, 5.885, 18.854], [8.933, 0.346, 16.431], [0.922, 7.435, 19.158], [10.268, 0.704, 22.887], [4.97, 9.456, 20.928], [5.491, 4.116, 16.464], [6.444, 5.874, 15.488], [1.137, 4.2, 21.413], [2.576, 4.198, 22.94], [5.017, 7.704, 22.886], [8.973, 5.95, 22.513], [7.956, 0.88, 12.526], [7.827, 4.2, 22.942], [2.25, 2.45, 21.125], [10.344, 2.587, 18.813], [9.89, 8.37, 14.225], [3.826, 2.23, 16.834], [7.399, 3.613, 17.614], [3.706, 0.766, 18.945], [2.577, 0.699, 22.939], [6.267, 1.841, 18.064], [7.973, 4.648, 15.903], [1.006, 1.043, 19.311], [7.499, 2.451, 21.126], [3.722, 5.949, 22.514], [3.722, 9.448, 22.513], [6.387, 4.201, 21.414], [6.56, 7.904, 15.535], [10.188, 5.839, 18.809], [7.255, 8.172, 17.534], [2.249, 9.45, 21.125], [3.653, 4.321, 18.754], [6.097, 7.829, 19.299], [8.961, 8.818, 16.106], [0.439, 5.321, 16.869], [0.916, 4.232, 19.326], [6.176, 4.104, 19.268], [1.146, 2.702, 17.242], [3.675, 7.268, 18.346], [4.563, 2.601, 18.894], [1.136, 0.7, 21.414], [8.973, 2.45, 22.515], [10.268, 4.205, 22.884], [10.222, 2.457, 20.929], [9.026, 7.383, 18.147], [7.828, 7.7, 22.939], [1.137, 7.7, 21.411], [8.972, 9.45, 22.514], [2.577, 7.698, 22.937], [10.221, 9.459, 20.928], [10.22, 5.958, 20.928], [4.123, 9.135, 18.86], [8.855, 2.172, 17.406], [8.844, 4.269, 18.815], [0.416, 8.579, 17.534], [2.249, 5.948, 21.125], [2.132, 0.85, 17.448], [6.386, 7.7, 21.413], [0.951, 8.037, 15.744], [6.386, 0.699, 21.413], [0.738, 4.185, 13.728], [7.5, 5.949, 21.127], [10.268, 7.705, 22.884], [0.22, 0.05, 17.18], [3.722, 2.449, 22.515], [4.972, 2.455, 20.931], [5.017, 4.204, 22.886], [5.018, 0.701, 22.885], [4.97, 5.958, 20.93], [5.411, 9.681, 17.441], [9.759, 6.438, 14.201], [1.524, 4.187, 17.077], [1.826, 6.307, 15.627], [7.75, 10.16, 17.956], [2.808, 0.179, 13.414], [2.478, 0.566, 15.433], [8.45, 8.848, 12.907], [10.301, 3.151, 13.039], [6.379, 0.338, 17.801], [5.113, 2.096, 13.697], [6.445, 4.797, 10.814], [2.323, 9.368, 17.901], [6.424, 6.182, 17.46], [9.763, 4.638, 15.075], [3.802, 1.304, 15.367], [7.448, 0.88, 15.079], [4.81, 0.709, 14.343], [2.677, 4.723, 10.847], [9.79, 0.293, 14.465], [3.488, 4.807, 12.177], [6.125, 9.759, 14.58], [2.486, 3.448, 13.225], [0.8, 6.064, 12.837]]}, "structure_after_r2SCAN": {"cell_angstrom": [10.5, 10.5, 28.0], "elements": "O Si O Si O O O Si Si Si Si O O O O O O O Si O O O O O O O O Si Si O O O Si Si Si Si O O O O O Si O Si Si O O Si O O O Si Si Si O O Si O O O O O O O O O O Si Si O O Si O O O Hf Hf O O O O Hf Hf O O Hf O O O Hf Hf O Hf O O O O O O Hf Hf Hf O Hf Hf O O O O O O O O O Hf Hf Hf O O O O Hf Hf O O O Hf O O Hf O Hf Hf O Hf O O O O Hf O O O O O O Be Mg O Mg O O Be Be Be O O O Mg Be O O Be O O Mg Mg Mg", "tags": "000111001000100001110011001000101100001100001110000111111100111110111110122111221122221221111121112222111211111111122221222222111121212122122222111111111111111111111111", "positions_angstrom": [[5.39, 8.342, 5.692], [2.246, 3.444, 5.776], [2.34, 6.485, 7.76], [0.745, 8.976, 10.989], [9.09, 5.298, 10.508], [6.096, 9.568, 12.505], [1.194, 2.421, 5.058], [0.856, 8.887, 6.274], [7.825, 4.475, 9.912], [4.861, 2.137, 6.39], [2.404, 6.354, 6.131], [0.125, 1.775, 7.383], [9.934, 9.031, 10.006], [1.341, 10.381, 5.837], [5.27, 7.155, 8.007], [6.27, 3.005, 6.402], [5.158, 4.375, 8.251], [5.159, 2.567, 10.321], [1.31, 1.574, 11.178], [4.961, 7.178, 12.548], [3.773, 2.955, 5.483], [7.704, 4.504, 8.286], [8.996, 3.07, 13.824], [2.517, 6.652, 13.753], [3.962, 6.274, 5.762], [1.108, 8.76, 7.872], [1.958, 8.165, 10.187], [6.443, 4.4, 7.255], [5.823, 9.786, 6.306], [7.312, 9.922, 5.717], [0.129, 2.489, 11.745], [1.628, 7.661, 5.536], [7.589, 10.015, 11.949], [3.905, 6.122, 13.153], [0.986, 2.712, 8.363], [5.941, 8.342, 8.863], [6.418, 5.698, 6.263], [5.719, 9.681, 7.934], [1.062, 10.481, 11.452], [0.537, 8.167, 12.376], [4.353, 1.982, 7.941], [0.433, 1.247, 5.88], [5.031, 0.62, 5.832], [8.786, 10.09, 6.269], [8.504, 1.541, 13.778], [5.21, 8.484, 10.287], [3.9, 3.152, 14.32], [1.553, 7.498, 8.773], [9.752, 8.802, 6.006], [9.444, 0.815, 5.418], [1.853, 4.984, 5.441], [6.302, 3.281, 11.204], [0.074, 5.254, 9.86], [4.148, 4.077, 15.67], [2.586, 1.861, 12.162], [6.072, 3.041, 12.757], [4.849, 8.666, 11.853], [3.072, 3.925, 9.672], [0.121, 3.906, 9.01], [8.699, 10.322, 7.885], [7.656, 10.151, 10.36], [7.573, 8.11, 8.929], [4.753, 5.524, 14.467], [0.212, 6.602, 9.013], [1.504, 1.753, 9.577], [2.088, 3.343, 7.375], [1.241, 5.33, 11.002], [8.553, 9.399, 9.231], [4.361, 3.202, 9.048], [7.774, 2.944, 10.51], [3.52, 9.331, 12.326], [5.295, 6.881, 6.406], [2.873, 4.969, 16.104], [7.896, 1.056, 22.718], [7.568, 9.806, 20.905], [4.964, 6.222, 18.64], [8.991, 0.639, 16.269], [1.004, 7.777, 18.968], [10.336, 1.061, 22.667], [5.039, 9.812, 20.709], [5.619, 4.335, 16.343], [6.529, 6.109, 15.307], [1.205, 4.556, 21.194], [2.645, 4.555, 22.72], [5.086, 8.061, 22.667], [9.041, 6.306, 22.294], [7.846, 1.027, 12.426], [7.896, 4.556, 22.722], [2.318, 2.806, 20.906], [10.41, 2.921, 18.607], [9.913, 8.552, 14.114], [3.881, 2.607, 16.622], [7.472, 3.896, 17.46], [3.796, 1.086, 18.722], [2.646, 1.055, 22.72], [6.356, 2.124, 17.943], [8.055, 4.934, 15.763], [1.08, 1.384, 19.112], [7.568, 2.808, 20.906], [3.79, 6.306, 22.295], [3.791, 9.805, 22.294], [6.455, 4.558, 21.195], [6.661, 8.127, 15.33], [10.26, 6.166, 18.609], [7.35, 8.453, 17.322], [2.318, 9.806, 20.905], [3.709, 4.676, 18.613], [6.128, 8.18, 19.068], [9.038, 9.1, 15.991], [0.539, 5.65, 16.722], [1.002, 4.563, 19.112], [6.241, 4.454, 19.065], [1.19, 3.04, 17.034], [3.781, 7.604, 17.964], [4.626, 2.946, 18.643], [1.204, 1.056, 21.194], [9.042, 2.807, 22.295], [10.336, 4.562, 22.664], [10.29, 2.813, 20.71], [9.066, 7.673, 18.006], [7.896, 8.056, 22.719], [1.206, 8.056, 21.192], [9.041, 9.806, 22.294], [2.645, 8.055, 22.718], [10.29, 9.815, 20.708], [10.289, 6.315, 20.708], [4.219, 9.474, 18.575], [8.92, 2.47, 17.229], [8.929, 4.595, 18.63], [0.501, 8.927, 17.367], [2.318, 6.305, 20.905], [2.198, 1.206, 17.256], [6.455, 8.056, 21.194], [1.023, 8.343, 15.586], [6.455, 1.056, 21.193], [0.702, 4.334, 13.62], [7.568, 6.305, 20.908], [10.337, 8.061, 22.664], [0.279, 0.386, 17.012], [3.791, 2.805, 22.296], [5.04, 2.812, 20.711], [5.086, 4.56, 22.666], [5.086, 1.058, 22.666], [5.039, 6.315, 20.71], [5.457, 10.023, 17.105], [9.752, 6.641, 14.134], [1.639, 4.515, 16.967], [1.986, 6.665, 15.611], [7.782, 10.44, 17.768], [2.913, 0.289, 13.333], [2.482, 0.872, 15.268], [8.517, 9.022, 12.783], [10.253, 3.306, 12.939], [6.438, 0.65, 17.561], [5.083, 2.298, 13.554], [6.466, 4.894, 10.76], [2.394, 9.709, 17.699], [6.492, 6.475, 17.246], [9.848, 4.865, 14.996], [3.779, 1.673, 15.188], [7.407, 1.13, 14.992], [4.77, 0.93, 14.196], [2.723, 4.817, 10.789], [9.747, 0.582, 14.309], [3.519, 4.925, 12.131], [6.064, 10.02, 14.584], [2.397, 3.537, 13.089], [0.801, 6.201, 12.775]]}, "run_times": ["melt and quench of 2 cells with the learned potential PET-MAD, 64 runs (168 atoms): 2,767 to 6,503 s each on 4 vCPUs (AMD EPYC, Intel Xeon).", "r²SCAN relaxation, 128 runs (168 atoms): 121 to 727 s each on 16 vCPUs (AMD EPYC, Intel Xeon).", "HSE06 single point, 4 runs (168 atoms): 395 to 955 s each on 16 vCPUs (AMD EPYC, Intel Xeon)."]}